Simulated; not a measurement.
{"series": "Wet etching by HF, with 3 further water molecules: Si–H, with F or SiH₃ on the centre", "what_changes": "the number of SiH₃ groups on the centre", "about": "These values are gathered from the members' own records, and the series may have further members that aren't given here. A pair of members is compared in the methods that have both. The methods disagree on it if two put it in opposite orders, each by more than any stated margin, and it's otherwise too close to tell if one is within that margin. Signs are counted likewise. A percentage is null where the mean size is within the margin. Agreement between methods doesn't show that they're right.", "quantities": [{"quantity": "the free-energy barrier at 25 °C, in kJ/mol, as the largest rise from the separate reactants, their complex or an intermediate", "methods_and_checks": ["Each cluster is a free molecule, whose name gives the bond that breaks after a dash, or as atoms 1 and 2 of its SMILES, and one step's rate isn't a film's etch rate. The functionals' values are def2-TZVPD single points by PySCF 2.15.1, in SMD water unless another continuum is named, on B3LYP-D4's structures, which a learned potential proposed, and with B3LYP-D4's vibrations. Any CCSD(T) is Psi4 1.11's DLPNO, with MP2's correction to the basis limit and ωB97M-V's solvation. The separate reactants are the cluster alone, and the etchant with its waters, each at 1 mol/L but for water, which is pure. Every method's barrier is along the path whose top is the lowest found by ωB97M-V, though it may start from a minimum beside that path, and every method's highest free energy is on that same path, which needn't be the lowest by the other methods. These calculations missed their check against measurements. ωB97M-V's barriers are 13 kJ/mol (17%) off on average for molecules in water, and order 49 of 53 clearly different pairs rightly, but its differences are about as far off as the measured ones are large. Against films' etch rates it's 27 kJ/mol (30%) off for Si, Ge and their compounds, and 44 (54%) too low for metals' oxides. It orders only 24 of 35 clear pairs of films rightly, and wrongly makes nitride faster than silica in dilute HF, and Ge slower than Si in H₂O₂."], "members": [{"member": "SiF₃–H", "note": "Associative.", "ωB97M-V": 48.3, "PBE0-D3(BJ)": 48.2, "r²SCAN-D4": 34.2, "LC-ωPBE-D3(BJ)": 47.8, "CCSD(T)": 59.6, "ωB97M-V in C-PCM": 60.7}, {"member": "Si(SiH₃)F₂–H", "note": "Associative.", "ωB97M-V": 51.4, "PBE0-D3(BJ)": 45.9, "r²SCAN-D4": 30.1, "LC-ωPBE-D3(BJ)": 56.3, "CCSD(T)": 58.6, "ωB97M-V in C-PCM": 57.8}, {"member": "Si(SiH₃)₃–H", "note": "Direct.", "ωB97M-V": 106.3, "PBE0-D3(BJ)": 106.4, "r²SCAN-D4": 97.0, "LC-ωPBE-D3(BJ)": 109.7, "CCSD(T)": 124.8, "ωB97M-V in C-PCM": 117.1}], "agreement": {"margin": 4.0, "all methods": {"on_each_member's_sign": {"agree": 3, "disagree": 0}, "on_each_pair's_order": {"agree": 2, "disagree": 1}}, "PBE0-D3(BJ) against ωB97M-V": {"on_each_member's_sign": {"agree": 3, "disagree": 0}, "on_each_pair's_order": {"agree": 2, "disagree": 0, "too_close_to_tell": 1}, "mean_difference": -1.83, "mean_absolute_difference_as_percent_of_the_mean_size": 2.8, "mean_absolute_difference_in_changes_between_members_as_percent_of_their_mean_size": 9.7}, "r²SCAN-D4 against ωB97M-V": {"on_each_member's_sign": {"agree": 3, "disagree": 0}, "on_each_pair's_order": {"agree": 2, "disagree": 0, "too_close_to_tell": 1}, "mean_difference": -14.9, "mean_absolute_difference_as_percent_of_the_mean_size": 21.7, "mean_absolute_difference_in_changes_between_members_as_percent_of_their_mean_size": 20.7}, "LC-ωPBE-D3(BJ) against ωB97M-V": {"on_each_member's_sign": {"agree": 3, "disagree": 0}, "on_each_pair's_order": {"agree": 2, "disagree": 0, "too_close_to_tell": 1}, "mean_difference": 2.6, "mean_absolute_difference_as_percent_of_the_mean_size": 4.3, "mean_absolute_difference_in_changes_between_members_as_percent_of_their_mean_size": 9.3}, "CCSD(T) against ωB97M-V": {"on_each_member's_sign": {"agree": 3, "disagree": 0}, "on_each_pair's_order": {"agree": 2, "disagree": 0, "too_close_to_tell": 1}, "mean_difference": 12.3, "mean_absolute_difference_as_percent_of_the_mean_size": 18.0, "mean_absolute_difference_in_changes_between_members_as_percent_of_their_mean_size": 19.5}, "ωB97M-V in C-PCM against ωB97M-V": {"on_each_member's_sign": {"agree": 3, "disagree": 0}, "on_each_pair's_order": {"agree": 2, "disagree": 0, "too_close_to_tell": 1}, "mean_difference": 9.87, "mean_absolute_difference_as_percent_of_the_mean_size": 14.4, "mean_absolute_difference_in_changes_between_members_as_percent_of_their_mean_size": 10.3}}}, {"quantity": "the path's highest free energy above the separate reactants at 25 °C, in kJ/mol", "methods_and_checks": ["Each cluster is a free molecule, whose name gives the bond that breaks after a dash, or as atoms 1 and 2 of its SMILES, and one step's rate isn't a film's etch rate. The functionals' values are def2-TZVPD single points by PySCF 2.15.1, in SMD water unless another continuum is named, on B3LYP-D4's structures, which a learned potential proposed, and with B3LYP-D4's vibrations. Any CCSD(T) is Psi4 1.11's DLPNO, with MP2's correction to the basis limit and ωB97M-V's solvation. The separate reactants are the cluster alone, and the etchant with its waters, each at 1 mol/L but for water, which is pure. Every method's barrier is along the path whose top is the lowest found by ωB97M-V, though it may start from a minimum beside that path, and every method's highest free energy is on that same path, which needn't be the lowest by the other methods. These calculations missed their check against measurements. ωB97M-V's barriers are 13 kJ/mol (17%) off on average for molecules in water, and order 49 of 53 clearly different pairs rightly, but its differences are about as far off as the measured ones are large. Against films' etch rates it's 27 kJ/mol (30%) off for Si, Ge and their compounds, and 44 (54%) too low for metals' oxides. It orders only 24 of 35 clear pairs of films rightly, and wrongly makes nitride faster than silica in dilute HF, and Ge slower than Si in H₂O₂."], "members": [{"member": "SiF₃–H", "ωB97M-V": 47.3, "PBE0-D3(BJ)": 48.2, "r²SCAN-D4": 29.5, "LC-ωPBE-D3(BJ)": 47.8, "CCSD(T)": 59.6, "ωB97M-V in C-PCM": 60.7}, {"member": "Si(SiH₃)F₂–H", "ωB97M-V": 51.4, "PBE0-D3(BJ)": 45.9, "r²SCAN-D4": 30.1, "LC-ωPBE-D3(BJ)": 56.3, "CCSD(T)": 58.6, "ωB97M-V in C-PCM": 57.8}, {"member": "Si(SiH₃)₃–H", "ωB97M-V": 106.3, "PBE0-D3(BJ)": 106.4, "r²SCAN-D4": 97.0, "LC-ωPBE-D3(BJ)": 109.7, "CCSD(T)": 124.8, "ωB97M-V in C-PCM": 117.1}], "agreement": {"margin": 4.0, "all methods": {"on_each_member's_sign": {"agree": 3, "disagree": 0}, "on_each_pair's_order": {"agree": 2, "disagree": 0, "too_close_to_tell": 1}}, "PBE0-D3(BJ) against ωB97M-V": {"on_each_member's_sign": {"agree": 3, "disagree": 0}, "on_each_pair's_order": {"agree": 2, "disagree": 0, "too_close_to_tell": 1}, "mean_difference": -1.5, "mean_absolute_difference_as_percent_of_the_mean_size": 3.2, "mean_absolute_difference_in_changes_between_members_as_percent_of_their_mean_size": 10.8}, "r²SCAN-D4 against ωB97M-V": {"on_each_member's_sign": {"agree": 3, "disagree": 0}, "on_each_pair's_order": {"agree": 2, "disagree": 0, "too_close_to_tell": 1}, "mean_difference": -16.1, "mean_absolute_difference_as_percent_of_the_mean_size": 23.6, "mean_absolute_difference_in_changes_between_members_as_percent_of_their_mean_size": 20.3}, "LC-ωPBE-D3(BJ) against ωB97M-V": {"on_each_member's_sign": {"agree": 3, "disagree": 0}, "on_each_pair's_order": {"agree": 3, "disagree": 0}, "mean_difference": 2.93, "mean_absolute_difference_as_percent_of_the_mean_size": 4.3, "mean_absolute_difference_in_changes_between_members_as_percent_of_their_mean_size": 7.5}, "CCSD(T) against ωB97M-V": {"on_each_member's_sign": {"agree": 3, "disagree": 0}, "on_each_pair's_order": {"agree": 2, "disagree": 0, "too_close_to_tell": 1}, "mean_difference": 12.7, "mean_absolute_difference_as_percent_of_the_mean_size": 18.5, "mean_absolute_difference_in_changes_between_members_as_percent_of_their_mean_size": 19.2}, "ωB97M-V in C-PCM against ωB97M-V": {"on_each_member's_sign": {"agree": 3, "disagree": 0}, "on_each_pair's_order": {"agree": 2, "disagree": 0, "too_close_to_tell": 1}, "mean_difference": 10.2, "mean_absolute_difference_as_percent_of_the_mean_size": 14.9, "mean_absolute_difference_in_changes_between_members_as_percent_of_their_mean_size": 11.9}}}, {"quantity": "the free energy of the whole reaction with the neutral reagent, between separate molecules with no explicit water at 25 °C, in kJ/mol", "methods_and_checks": ["Each cluster is a free molecule, whose name gives the bond that breaks after a dash, or as atoms 1 and 2 of its SMILES, and one step's rate isn't a film's etch rate. The functionals' values are def2-TZVPD single points by PySCF 2.15.1, in SMD water unless another continuum is named, on B3LYP-D4's structures, which a learned potential proposed, and with B3LYP-D4's vibrations. Any CCSD(T) is Psi4 1.11's DLPNO, with MP2's correction to the basis limit and ωB97M-V's solvation. The separate reactants are the cluster alone, and the etchant with its waters, each at 1 mol/L but for water, which is pure.", "Against eight measured equilibria, ωB97M-V's net reactions are 28 kJ/mol (109%) too favourable for the four in which HF replaces a borate's OH, and 6 (47%) off on average for the rest.", "Against the NBS tables (Wagman et al., J. Phys. Chem. Ref. Data 11, Suppl. 2, 1982), ωB97M-V in SMD hydrates a lone HF 14 kJ/mol (43%) too weakly, and a water 4 kJ/mol (16%) too strongly, which by itself makes the side with HF too high."], "members": [{"member": "SiF₃–H", "ωB97M-V": -96.7, "PBE0-D3(BJ)": -89.9, "r²SCAN-D4": -107.9, "LC-ωPBE-D3(BJ)": -90.4, "CCSD(T)": -99.8, "ωB97M-V in C-PCM": -102.1}, {"member": "Si(SiH₃)F₂–H", "ωB97M-V": -122.0, "PBE0-D3(BJ)": -112.6, "r²SCAN-D4": -129.6, "LC-ωPBE-D3(BJ)": -115.4, "CCSD(T)": -121.9, "ωB97M-V in C-PCM": -126.8}, {"member": "Si(SiH₃)₃–H", "ωB97M-V": -65.8, "PBE0-D3(BJ)": -56.1, "r²SCAN-D4": -70.6, "LC-ωPBE-D3(BJ)": -60.0, "CCSD(T)": -62.2, "ωB97M-V in C-PCM": -70.2}], "agreement": {"margin": 4.0, "all methods": {"on_each_member's_sign": {"agree": 3, "disagree": 0}, "on_each_pair's_order": {"agree": 3, "disagree": 0}}, "PBE0-D3(BJ) against ωB97M-V": {"on_each_member's_sign": {"agree": 3, "disagree": 0}, "on_each_pair's_order": {"agree": 3, "disagree": 0}, "mean_difference": 8.63, "mean_absolute_difference_as_percent_of_the_mean_size": 9.1, "mean_absolute_difference_in_changes_between_members_as_percent_of_their_mean_size": 5.2}, "r²SCAN-D4 against ωB97M-V": {"on_each_member's_sign": {"agree": 3, "disagree": 0}, "on_each_pair's_order": {"agree": 3, "disagree": 0}, "mean_difference": -7.87, "mean_absolute_difference_as_percent_of_the_mean_size": 8.3, "mean_absolute_difference_in_changes_between_members_as_percent_of_their_mean_size": 11.4}, "LC-ωPBE-D3(BJ) against ωB97M-V": {"on_each_member's_sign": {"agree": 3, "disagree": 0}, "on_each_pair's_order": {"agree": 3, "disagree": 0}, "mean_difference": 6.23, "mean_absolute_difference_as_percent_of_the_mean_size": 6.6, "mean_absolute_difference_in_changes_between_members_as_percent_of_their_mean_size": 1.4}, "CCSD(T) against ωB97M-V": {"on_each_member's_sign": {"agree": 3, "disagree": 0}, "on_each_pair's_order": {"agree": 3, "disagree": 0}, "mean_difference": 0.2, "mean_absolute_difference_as_percent_of_the_mean_size": 2.4, "mean_absolute_difference_in_changes_between_members_as_percent_of_their_mean_size": 11.9}, "ωB97M-V in C-PCM against ωB97M-V": {"on_each_member's_sign": {"agree": 3, "disagree": 0}, "on_each_pair's_order": {"agree": 3, "disagree": 0}, "mean_difference": -4.87, "mean_absolute_difference_as_percent_of_the_mean_size": 5.1, "mean_absolute_difference_in_changes_between_members_as_percent_of_their_mean_size": 1.8}}}]}